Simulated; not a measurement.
{"material": "amorphous SiO₂/largely crystalline HfO₂ with an oxide layer of 75% Sn and 25% Sr", "family": "dipole layers between amorphous silica and largely crystalline hafnia", "design": {"dopant": "Sr", "codopant": "Sn", "share": 75}, "added_cations_1e14_per_cm2": {"Sn": 5.44, "Sr": 1.81}, "method": "Learned potentials made this structure. NEP89 quenched the two films, and PET-MAD relaxed them, and then, with every mass set to 25 u, melted the middle of the stack at 5000 K, held it at 3200 K for 4.5 ps, cooled it to 1400 K in 9 ps and then to 100 K, and relaxed it. r²SCAN at 500 eV (PAW, Γ point, dipole correction) then relaxed it for up to 12 steps, towards 0.12 eV/Å. Atoms tagged 0 stayed where the potentials put them, and those tagged 2 moved as one body. The undoped stacks' and crystalline oxides' values were calculated beforehand in the DFT code, with the same PAW files. A threshold shift is the vacuum step of a blank, which is the same stack with a layer of HfO₂, less this stack's.", "check_against_measurements": "This method missed its check: for six elements, differences between mean shifts were 0.32 V off, where 0.25 was allowed and predicting no change gives 0.44. That supports a large change's direction, and not its size. The other quantities are unchecked. No measured shift was compared for Sn. Measured with Sr alone, in other stacks: the most negative of five caps of unknown dose (Kirsch et al., Applied Physics Letters, 2008), whose shifts were 0.25 to 0.6 V in size (Sivasubramani et al., VLSI Symposium 2007).", "limits": "There is no silicon channel, gate metal or fixed charge, and the layer was put at the interface by hand. The potentials have no explicit long-range electrostatics. PET-MAD's energies favour large dipoles more than r²SCAN's do, so it probably exaggerates differences between layers. The slab's free faces can set its gap. The melt's height is fixed by an assumed volume for each oxide, which the added thickness mostly repeats.", "note": "This is one small glass. Its step scatters from glass to glass by 0.6 to 1.2 V, depending on the layer, so only the mean of many is a prediction. A state's shares are as the DFT code divides it among the atoms, and another division would give other shares.", "zero_of_the_shifts": "The blank only adds HfO₂ to HfO₂, which should shift nothing, yet its vacuum step lies 0.26 ± 0.05 V from that of the stack with no layer, for an unknown cause. So the zero of these shifts is unsure by about that much, and those from the blank were mostly more negative than the measured ones.", "threshold_shift_of_all_cells_V": {"mean": -0.288, "standard_error": 0.073, "cells": 123, "mean_from_the_stack_with_no_layer": -0.022}, "r2SCAN": {"vacuum_step_hafnia_less_silica_eV": -0.832, "slab_gap_eV": 3.155, "highest_filled_state_shares": {"O": 0.95, "Si": 0.0, "Hf": 0.05, "Sn": 0.0, "Sr": 0.0}, "lowest_empty_state_shares": {"O": 0.59, "Si": 0.02, "Hf": 0.05, "Sn": 0.33, "Sr": 0.01}, "threshold_shift_V": -0.794, "largest_force_left_eV_per_angstrom": 0.12, "dopants": {"Sn": {"effective_coordination_number": 5.33, "oxygen_bond_angstrom": 2.047, "share_of_its_oxygens_on_Si": 0.22, "share_of_its_oxygens_on_Hf": 0.7}, "Sr": {"effective_coordination_number": 6.13, "oxygen_bond_angstrom": 2.574, "share_of_its_oxygens_on_Si": 0.42, "share_of_its_oxygens_on_Hf": 0.42}}, "Si_O_Si_bridges": 45, "oxygens_on_one_Si": 6, "O_O_bonds": 0}, "structure_from_the_learned_potentials": {"cell_angstrom": [10.5, 10.5, 29.0], "elements": "O O O Si O Si Si Si O O O O O O Si O Si Si O O O O O O Si O Si O O Si Si Si O Si O O O Si Si O O O O O O O O Si O O O Si O Si O O O O O O Si O Si O Si O Si O Si O Si O O O O O O O Hf O O O O O O Hf Hf Hf O Hf O Hf O O Hf O O O O O O O O O O Hf O O Hf O O O O Hf O Hf Hf O O O O Hf O Hf O O Hf O O O Hf Hf O O Hf Hf Hf Hf O Hf Hf O O Hf O Sn O O O O O O O O Sn O Sr Sn Sn O Sr O O O Sn Sn", "tags": "1010001111111110011110001100010101011111001110111010111000000010011100001121121121221222111112221212112112221122111122222121122111112122222122211111111111111111111111", "positions_angstrom": [[6.939, 9.212, 11.685], [4.009, 0.845, 5.672], [2.081, 1.519, 11.31], [4.506, 9.771, 5.787], [3.148, 3.468, 6.139], [2.521, 4.906, 6.736], [4.72, 5.895, 8.828], [9.302, 2.921, 9.14], [4.384, 10.45, 11.669], [8.922, 5.273, 11.888], [8.847, 2.677, 13.04], [0.71, 6.777, 12.068], [4.145, 4.598, 12.354], [8.312, 7.509, 12.734], [5.022, 3.219, 12.218], [4.399, 2.02, 8.032], [7.486, 9.611, 5.978], [4.369, 3.118, 9.276], [2.541, 0.409, 13.626], [4.894, 2.558, 10.705], [6.885, 1.159, 11.708], [7.993, 0.663, 5.837], [10.472, 0.589, 6.222], [8.596, 8.468, 5.564], [5.963, 10.41, 11.142], [6.065, 6.347, 12.202], [9.773, 7.464, 6.12], [3.448, 8.718, 5.076], [9.188, 4.302, 8.249], [2.782, 0.216, 12.026], [3.411, 1.947, 6.735], [7.644, 6.033, 12.678], [0.634, 7.739, 5.231], [1.553, 2.908, 10.589], [2.069, 1.305, 7.393], [1.907, 9.338, 11.79], [3.253, 7.187, 12.179], [8.576, 8.842, 11.781], [0.048, 5.288, 12.275], [8.322, 2.898, 10.4], [2.666, 6.396, 6.028], [0.243, 10.16, 8.617], [9.289, 8.595, 10.285], [2.797, 3.409, 9.684], [0.955, 4.136, 11.536], [9.349, 5.873, 6.047], [5.83, 10.047, 9.574], [1.86, 7.748, 11.41], [1.316, 7.862, 9.832], [8.902, 1.745, 8.115], [4.15, 6.188, 10.268], [9.834, 4.478, 6.761], [5.432, 4.406, 8.939], [7.74, 2.569, 11.869], [0.314, 2.596, 9.609], [1.863, 9.152, 6.916], [10.144, 7.732, 7.697], [6.03, 9.548, 5.206], [9.42, 3.087, 5.956], [0.948, 4.583, 6.91], [9.185, 1.55, 6.515], [3.348, 5.159, 8.093], [4.462, 6.109, 11.836], [7.209, 9.273, 7.541], [2.166, 7.961, 5.802], [6.595, 3.675, 12.261], [10.481, 8.579, 9.114], [7.648, 5.375, 14.211], [1.078, 0.036, 7.277], [4.611, 9.432, 7.385], [5.838, 8.989, 8.339], [5.655, 7.423, 8.728], [0.17, 9.591, 18.058], [7.823, 1.786, 18.231], [1.626, 4.292, 23.872], [3.3, 10.041, 16.388], [10.098, 7.266, 15.913], [4.065, 0.782, 23.922], [9.035, 8.146, 17.369], [5.319, 2.592, 18.185], [1.661, 2.545, 21.915], [8.185, 9.532, 18.704], [1.625, 0.792, 23.868], [6.878, 7.786, 23.873], [0.31, 0.806, 20.307], [5.502, 4.286, 22.399], [0.254, 4.288, 22.396], [8.171, 6.035, 23.496], [0.577, 4.324, 20.157], [6.754, 2.639, 19.802], [5.954, 5.507, 18.066], [1.81, 6.311, 19.712], [3.393, 5.371, 19.037], [4.068, 4.284, 23.923], [5.502, 0.784, 22.4], [9.315, 0.787, 23.924], [7.362, 7.702, 16.281], [1.663, 9.536, 21.914], [0.064, 4.152, 16.203], [9.318, 4.286, 23.922], [0.723, 5.912, 18.01], [0.356, 7.766, 20.334], [9.634, 2.539, 22.106], [2.662, 0.603, 19.316], [3.456, 2.041, 16.113], [8.169, 9.534, 23.498], [9.639, 9.54, 22.109], [4.386, 2.534, 22.109], [6.508, 9.54, 19.649], [2.592, 4.631, 16.161], [6.912, 6.037, 21.913], [9.637, 6.037, 22.103], [8.547, 2.099, 15.679], [4.189, 4.416, 17.55], [6.001, 7.683, 20.208], [6.784, 2.499, 16.565], [8.168, 2.536, 23.499], [4.387, 9.533, 22.106], [6.914, 9.531, 21.915], [6.877, 4.288, 23.869], [1.627, 7.785, 23.866], [4.007, 0.836, 17.883], [1.663, 6.033, 21.91], [9.648, 4.595, 18.295], [2.638, 8.052, 19.207], [4.388, 6.034, 22.106], [0.251, 0.79, 22.399], [5.873, 0.865, 20.318], [8.207, 4.129, 19.661], [5.72, 4.281, 20.333], [9.543, 0.751, 17.424], [1.389, 2.411, 19.788], [9.319, 7.785, 23.919], [8.579, 6.479, 18.623], [0.254, 7.786, 22.394], [5.506, 7.784, 22.399], [2.918, 6.034, 23.495], [2.917, 2.536, 23.497], [4.067, 7.784, 23.923], [6.935, 5.896, 19.746], [2.919, 9.533, 23.497], [6.911, 2.535, 21.916], [6.874, 0.785, 23.869], [1.337, 9.451, 19.687], [5.67, 4.055, 15.94], [3.935, 8.261, 15.717], [4.721, 6.51, 16.0], [2.683, 2.931, 18.273], [5.253, 9.873, 18.199], [8.176, 4.498, 16.667], [2.153, 7.583, 15.183], [5.898, 0.957, 15.76], [0.604, 1.165, 16.121], [9.325, 9.806, 12.793], [1.602, 2.806, 16.518], [0.001, 2.605, 18.26], [7.323, 9.653, 14.474], [6.667, 5.855, 16.142], [9.076, 3.82, 14.731], [0.088, 5.008, 13.898], [0.544, 9.605, 14.595], [4.657, 2.191, 13.364], [4.884, 9.339, 14.346], [8.994, 9.864, 16.13], [4.179, 0.776, 14.701], [1.11, 6.017, 15.889]]}, "structure_after_r2SCAN": {"cell_angstrom": [10.5, 10.5, 29.0], "elements": "O O O Si O Si Si Si O O O O O O Si O Si Si O O O O O O Si O Si O O Si Si Si O Si O O O Si Si O O O O O O O O Si O O O Si O Si O O O O O O Si O Si O Si O Si O Si O Si O O O O O O O Hf O O O O O O Hf Hf Hf O Hf O Hf O O Hf O O O O O O O O O O Hf O O Hf O O O O Hf O Hf Hf O O O O Hf O Hf O O Hf O O O Hf Hf O O Hf Hf Hf Hf O Hf Hf O O Hf O Sn O O O O O O O O Sn O Sr Sn Sn O Sr O O O Sn Sn", "tags": "1010001111111110011110001100010101011111001110111010111000000010011100001121121121221222111112221212112112221122111122222121122111112122222122211111111111111111111111", "positions_angstrom": [[6.937, 9.214, 11.615], [4.009, 0.845, 5.672], [2.086, 1.531, 11.241], [4.506, 9.771, 5.787], [3.148, 3.468, 6.139], [2.521, 4.906, 6.736], [4.732, 5.895, 8.806], [9.295, 2.924, 9.133], [4.386, 10.467, 11.63], [8.949, 5.308, 11.764], [8.874, 2.706, 12.969], [0.75, 6.79, 12.002], [4.168, 4.645, 12.366], [8.344, 7.538, 12.649], [5.015, 3.252, 12.2], [4.399, 2.02, 8.032], [7.486, 9.611, 5.978], [4.379, 3.144, 9.245], [2.512, 0.432, 13.548], [4.904, 2.615, 10.678], [6.876, 1.162, 11.688], [7.993, 0.663, 5.837], [10.472, 0.589, 6.222], [8.596, 8.468, 5.564], [5.959, 10.421, 11.11], [6.098, 6.368, 12.098], [9.773, 7.464, 6.12], [3.448, 8.718, 5.076], [9.188, 4.302, 8.249], [2.779, 0.235, 11.961], [3.411, 1.947, 6.735], [7.679, 6.07, 12.564], [0.634, 7.739, 5.231], [1.56, 2.92, 10.536], [2.069, 1.305, 7.393], [1.913, 9.36, 11.704], [3.292, 7.241, 12.12], [8.582, 8.869, 11.697], [0.066, 5.313, 12.181], [8.286, 2.908, 10.364], [2.666, 6.396, 6.028], [0.243, 10.16, 8.617], [9.288, 8.57, 10.222], [2.802, 3.417, 9.635], [0.984, 4.156, 11.476], [9.349, 5.873, 6.047], [5.818, 10.072, 9.542], [1.894, 7.767, 11.351], [1.347, 7.863, 9.772], [8.902, 1.745, 8.115], [4.141, 6.148, 10.242], [9.834, 4.478, 6.761], [5.455, 4.414, 8.877], [7.733, 2.568, 11.838], [0.306, 2.602, 9.585], [1.863, 9.152, 6.916], [10.144, 7.732, 7.697], [6.03, 9.548, 5.206], [9.42, 3.087, 5.956], [0.948, 4.583, 6.91], [9.185, 1.55, 6.515], [3.348, 5.159, 8.093], [4.481, 6.136, 11.804], [7.209, 9.273, 7.541], [2.166, 7.961, 5.802], [6.598, 3.665, 12.265], [10.498, 8.578, 9.093], [7.676, 5.41, 14.079], [1.078, 0.036, 7.277], [4.611, 9.432, 7.385], [5.838, 8.989, 8.339], [5.655, 7.423, 8.728], [0.127, 9.615, 17.817], [7.761, 1.787, 18.053], [1.547, 4.333, 23.632], [3.232, 10.11, 16.304], [10.054, 7.293, 15.692], [3.986, 0.824, 23.682], [9.022, 8.171, 17.177], [5.288, 2.669, 17.966], [1.582, 2.586, 21.675], [8.136, 9.551, 18.496], [1.546, 0.833, 23.628], [6.798, 7.828, 23.632], [0.224, 0.834, 20.066], [5.423, 4.327, 22.158], [0.175, 4.33, 22.156], [8.092, 6.076, 23.256], [0.505, 4.381, 19.92], [6.695, 2.688, 19.588], [5.94, 5.515, 17.852], [1.788, 6.378, 19.48], [3.361, 5.472, 18.761], [3.988, 4.326, 23.682], [5.423, 0.825, 22.159], [9.236, 0.829, 23.684], [7.327, 7.724, 16.105], [1.584, 9.578, 21.674], [0.038, 4.183, 16.086], [9.239, 4.328, 23.682], [0.688, 5.996, 17.802], [0.309, 7.82, 20.09], [9.555, 2.581, 21.866], [2.612, 0.67, 19.153], [3.452, 2.075, 16.003], [8.09, 9.576, 23.258], [9.56, 9.581, 21.868], [4.307, 2.576, 21.869], [6.458, 9.565, 19.427], [2.549, 4.655, 15.928], [6.833, 6.078, 21.673], [9.558, 6.078, 21.863], [8.543, 2.114, 15.562], [4.147, 4.476, 17.304], [5.944, 7.719, 19.971], [6.758, 2.553, 16.38], [8.089, 2.578, 23.259], [4.308, 9.575, 21.866], [6.834, 9.572, 21.675], [6.798, 4.33, 23.629], [1.548, 7.827, 23.626], [4.014, 0.89, 17.781], [1.584, 6.075, 21.67], [9.627, 4.64, 18.143], [2.584, 8.119, 18.926], [4.308, 6.076, 21.866], [0.172, 0.832, 22.159], [5.736, 0.903, 20.043], [8.148, 4.163, 19.46], [5.651, 4.322, 20.102], [9.476, 0.798, 17.212], [1.322, 2.437, 19.572], [9.24, 7.826, 23.678], [8.551, 6.504, 18.427], [0.175, 7.827, 22.154], [5.426, 7.825, 22.159], [2.839, 6.075, 23.254], [2.838, 2.577, 23.257], [3.988, 7.825, 23.682], [6.887, 5.934, 19.527], [2.84, 9.574, 23.256], [6.832, 2.576, 21.676], [6.795, 0.827, 23.629], [1.278, 9.499, 19.45], [5.642, 4.094, 15.694], [3.902, 8.311, 15.75], [4.67, 6.532, 15.887], [2.632, 3.018, 18.104], [5.198, 9.832, 17.959], [8.129, 4.504, 16.492], [2.144, 7.635, 15.138], [5.905, 0.99, 15.596], [0.584, 1.21, 15.935], [9.319, 9.863, 12.676], [1.586, 2.833, 16.34], [-0.056, 2.625, 18.067], [7.265, 9.631, 14.341], [6.636, 5.886, 15.952], [9.072, 3.853, 14.638], [0.086, 5.036, 13.798], [0.529, 9.614, 14.48], [4.599, 2.196, 13.292], [4.821, 9.323, 14.308], [8.955, 9.887, 15.934], [4.148, 0.764, 14.622], [1.071, 6.048, 15.71]]}, "run_times": ["melt and quench of 2 cells with the learned potential PET-MAD, 64 runs (166 atoms): 2,169 to 5,450 s each on 4 vCPUs (AMD EPYC, Intel Xeon).", "r²SCAN relaxation, 127 runs (166 atoms): 110 to 1,096 s each on 16 vCPUs (AMD EPYC, Intel Xeon).", "HSE06 single point, 4 runs (166 atoms): 696 to 1,161 s each on 16 vCPUs (Intel Xeon)."]}